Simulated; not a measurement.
{"formula": "PbMgGe2Cl8", "space_group": "P-1", "property": "relaxed structure and formation energy", "method": {"name": "r²SCAN+rVV10", "program": "dft", "known_error": "On layered crystals in our tests, it missed measured formation enthalpies by 0.08 eV per atom and volumes by 1.9% on average. Its competing phases and elements may have used any of our builds. Put on one zero, their energies agreed within 0.13 meV per atom in nine of ten, but about one magnetic run in fifty ended in another state."}, "notes": ["The values with spin–orbit coupling rest on a further run, with no atom moved. All the others leave it out. In our tests on four compounds of Pb, formation energies lay 0.12 eV per atom below measured enthalpies on average without the coupling, and 0.03 below with it.", "The hull is built from a list of measured and predicted phases of these elements, in the same method. Most of those were relaxed by a learned potential and then loosely by DFT, which in a few left the potential's cell as it was.", "Without spin–orbit coupling, which lowers free atoms of Tl, Pb, Bi and Po, the cohesive energy is too high.", "A label such as Cl1 counts that element's sites, in the structure's order.", "Through its 6 Cl, Pb shares edges with 2 Mg, and corners with 6 Ge. Through its 6 Cl, Mg shares edges with 2 Pb, and corners with 6 Ge. Through its 4 Cl, Ge shares corners with 3 Pb and 3 Mg.", "The formation energy is relative to fcc Pb, hcp Mg, diamond Ge and Cl₂ molecules.", "Our list of phases has no other structure of this formula, so none was compared.", "Without spin–orbit coupling, the gap in r²SCAN+rVV10 of a halide of Tl or Pb is typically about 10% too narrow.", "With spin–orbit coupling a gap in r²SCAN+rVV10 is usually too narrow, so it needn't be nearer the real one than the gap without."], "caution": "Some of these results are doubtful; see the notes after them.", "structure": {"cell": {"a": 5.865, "b": 6.824, "c": 8.005, "alpha": 91.13, "beta": 94.82, "gamma": 93.5}, "sites": [["Pb", "1a", 0, 0, 0], ["Mg", "1b", 0, 0, 0.5], ["Ge", "2i", 0.4761, 0.5793, 0.27], ["Cl", "2i", 0.2095, 0.1903, 0.2989], ["Cl", "2i", 0.2042, 0.6925, 0.4421], ["Cl", "2i", 0.3047, 0.0927, 0.7393], ["Cl", "2i", 0.2635, 0.6466, 0.0187]], "relaxed_in": "r²SCAN+rVV10", "before_relaxation": {"source": "a calculated one from the Alexandria database", "space_group": "P-1", "cell": {"a": 6.226, "b": 6.693, "c": 8.279, "alpha": 91.11, "beta": 90.02, "gamma": 92.95}, "sites": [["Pb", "1a", 0, 0, 0], ["Mg", "1b", 0, 0, 0.5], ["Ge", "2i", 0.4625, 0.5499, 0.2667], ["Cl", "2i", 0.2012, 0.1826, 0.2848], ["Cl", "2i", 0.2424, 0.6912, 0.4694], ["Cl", "2i", 0.2556, 0.1381, 0.7238], ["Cl", "2i", 0.2765, 0.6613, 0.0343]]}}, "values": {"formation_energy_eV_per_atom": -1.339, "energy_above_hull_meV_per_atom": 65, "cohesive_energy_eV_per_atom": 3.3, "band_gap_eV": 3.69, "gap_is_direct": false, "least_direct_gap_eV": 3.82, "density_g_per_cm3": 3.44, "volume_Å3_per_atom": 26.55, "magnetic_order": "none", "formation_energy_with_spin_orbit_eV_per_atom": -1.312, "band_gap_with_spin_orbit_eV": 3.15, "least_direct_gap_with_spin_orbit_eV": 3.28, "dimensions_of_bonding": 2, "is_polar": false, "nearest_neighbours_Å": {"Ge–Cl": 2.34, "Mg–Cl": 2.45, "Pb–Cl": 2.85}, "neighbours": {"Pb": "6 Cl (2 at 2.85, 2 at 2.91 and 2 at 2.94 Å) [PbCl₆ octahedron, angles 74 to 106°]", "Mg": "6 Cl (2 at 2.45, 2 at 2.53 and 2 at 2.55 Å) [MgCl₆ octahedron]", "Ge": "4 Cl (3 at 2.34 to 2.52 and 1 at 3.02 Å) [GeCl₄, with angles of 83 to 177°; 1 more Cl at 3.29 Å]", "Cl1": "1 Mg at 2.45 Å, 1 Pb at 2.85 Å and 1 Ge at 3.02 Å", "Cl2": "1 Ge at 2.35 Å and 1 Mg at 2.53 Å", "Cl3": "1 Ge at 2.52 Å, 1 Mg at 2.55 Å and 1 Pb at 2.91 Å", "Cl4": "1 Ge at 2.34 Å and 1 Pb at 2.94 Å (Ge–Cl–Pb 119°)"}, "shortest_distances_of_other_pairs_Å": {"Ge–Ge": 3.85}, "lowest_mixture_of_other_formulas": [{"formula": "GeCl4", "space_group": "P2_1/c", "share_of_atoms": 0.417, "formation_energy_eV_per_atom": -1.155, "structure_is_from": "the Materials Project"}, {"formula": "MgCl2", "space_group": "R-3m", "share_of_atoms": 0.25, "formation_energy_eV_per_atom": -2.229, "structure_is_from": "the Materials Project"}, {"formula": "PbCl2", "space_group": "Pnma", "share_of_atoms": 0.25, "formation_energy_eV_per_atom": -1.464, "structure_is_from": "the Materials Project"}, {"formula": "Ge", "share_of_atoms": 0.083}], "energy_above_that_mixture_meV_per_atom": 65}, "notes_on_the_results": {"notes": ["DFT reaches this structure both by itself and after a learned potential has taken the relaxation's first steps. No distortion of lower symmetry was looked for, except any that an order of spins or orbitals brings, so the crystal may be unstable against one.", "The crystal's relaxation moved far from the starting structure.", "The strongest bonds, judged by their lengths, form layers, and the shortest contact between those is Ge–Cl at 3.02 Å.", "No moments survive from a start with parallel spins.", "The band gap is indirect, from a point near k = (0.21, 0.16, −0.52) to the zone-boundary point k = (0, 0.5, 0). The least direct gap lies at the zone-boundary point k = (0, 0.5, 0). Here k is in the reciprocal axes of the conventional cell."]}, "run_times": {"relaxation_and_ground_state": ["The learned potential PET-MAD, first guess at the structure, which DFT may not use (12 atoms): 8 s on 4 vCPUs (AMD EPYC).", "r²SCAN+rVV10 single point, 2 runs (12 atoms, spin-polarised): 9 s (32 k-points) and 9 s (36 k-points) on 16 vCPUs (Intel Xeon).", "r²SCAN+rVV10 single point (12 atoms, 24 k-points): 8 s on 4 vCPUs (Intel Xeon).", "r²SCAN+rVV10 relaxation, 4 runs (12 atoms): from 7 s (24 k-points, 2 steps) to 30 s (32 k-points, 15 steps) on 16 vCPUs (Intel Xeon), summing to 61 s.", "r²SCAN+rVV10 single point with band energies, 3 runs (12 atoms, 32 k-points): from 8 s (bands at 30 k-points) to 13 s (bands at 131 k-points) on 16 vCPUs (Intel Xeon), summing to 31 s.", "r²SCAN+rVV10+SOC single point with band energies, 2 runs (12 atoms, 24 k-points): 16 s (with a search for the band edges over many further k-points) and 19 s (bands at 13 k-points) on 16 vCPUs (Intel Xeon).", "Together these used 40 vCPU-minutes."]}}